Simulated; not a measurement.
{"material": "amorphous Ba₀.₈Ga₀.₂O₀.₉₄N₀.₁ on 4H-SiC", "family": "amorphous insulators on GaN and silicon carbide", "design": {"channel": "4H-SiC", "host": "Ba", "guest": "Ga", "share": 0.2, "nitrogen": 0.1}, "what": "one cell of amorphous Ba₀.₈Ga₀.₂O₀.₉₄N₀.₁", "formula": "Ba37Ga9N5O43", "method": "Quenched from the melt with the learned potential PET-MAD, which also gave the vibrations, and relaxed with its cell in r²SCAN (our DFT code). The gap with vibrations is from one snapshot, so its difference from the gap at rest is noisy. A gap is at Γ. It passes over one filled level for every 20 anions, and up to as many empty ones that are spread over fewer than ten atoms. The optical permittivity is from r²SCAN in VASP.", "check_against_measurements": {"summary": "Barriers for holes were compared with 18 photoemission values from three groups, mostly of simple oxides on GaN. A change of insulator within one group's values was 0.63 eV off, against 1.03 eV for predicting no change, but among the metal oxides alone it was hardly better than predicting no change. Barriers for electrons failed the same check (1.6 eV off, no better than no change), and oxynitrides, the interface's own dipole and the other properties are unchecked.", "properties": {"barrier for holes": {"bar": "missed, with an error in a change of 0.63 eV, where 0.5 was allowed and predicting no change gives 1.03", "least_change_taken_as_resolved": "0.65 eV"}}, "failed": {"barrier for electrons": "an error in a change of 1.63 eV, against a bar of 0.50 and 1.60 for predicting no change"}}, "known_limit": "Against 12 measured cases on GaN and SiC, ten of this method's conduction edges were within about 0.8 eV, as often high as low. MgO's was about 3 eV too low, and that of an oxide of Al and Ti 1.5 eV too high. So a change in the barrier for electrons between insulators was no better than predicting none.", "caveats": ["By our own rule, a cell is partly crystallised if its cations' strongest Bragg peak is over half a perfect crystal's. Glassy ones have 0.15 to 0.4 of it, and some lie between.", "The hybrid's gaps of these glasses can miss those of real films by about 2 eV either way. Silica's is 9.9 eV against a measured 8.9 (Afanas'ev and Stesmans, 2000), and MgO's barriers on GaN are 2.3 eV for holes and 0.1 for electrons, against a measured 1.2 and 2.8 (Supardan and colleagues, 2019)."], "quench_ps": 13.8, "partly_crystallised": false, "gap_ev": {"r2scan": 0.989, "hse06": 1.624, "dielectric_dependent_pbe0": 2.404, "dielectric_dependent_pbe0_with_vibrations": 2.391}, "cations": {"Ba": {"anions_around": 5.027, "median_bond_angstrom": 2.691}, "Ga": {"anions_around": 3.667, "median_bond_angstrom": 1.857}}, "largest_force_left_ev_angstrom": 0.19, "structure_from_learned_potential": {"lattice_angstrom": [[13.032, 0.0, 0.0], [0.0, 13.032, 0.0], [0.0, 0.0, 13.032]], "sites_fractional": [["N", 0.6821, 0.6113, 0.4212], ["Ba", 0.2635, 0.8512, 0.2583], ["Ba", 0.6457, 0.9512, 0.1641], ["O", 0.3059, 0.7562, 0.8469], ["Ba", 0.7305, 0.4455, 0.5637], ["Ba", 0.9427, 0.4949, 0.044], ["N", 0.6307, 0.6939, 0.913], ["N", 0.4967, 0.7529, 0.6433], ["O", 0.3663, 0.2358, 0.3845], ["Ga", 0.07, 0.6509, 0.2311], ["Ba", 0.9669, 0.5812, 0.7592], ["O", 0.301, 0.8353, 0.4652], ["Ba", 0.4773, 0.7669, 0.4518], ["O", 0.1946, 0.6282, 0.2981], ["Ba", 0.2659, 0.428, 0.043], ["Ba", 0.0227, 0.5467, 0.4791], ["Ba", 0.246, 0.7503, 0.6522], ["O", 0.7726, 0.7847, 0.0957], ["Ba", 0.6153, 0.395, 0.0373], ["N", 0.1658, 0.9885, 0.37], ["Ba", 0.1077, 0.3335, 0.8007], ["Ba", 0.23, 0.9346, 0.9418], ["O", 0.5957, 0.3536, 0.2259], ["O", 0.7565, 0.0732, 0.2481], ["O", 0.2811, 0.6319, 0.0763], ["Ga", 0.7011, 0.6797, 0.0382], ["O", 0.0946, 0.3705, 0.4544], ["O", 0.8221, 0.717, 0.7593], ["Ba", 0.1532, 0.6857, 0.9526], ["O", 0.6675, 0.5544, 0.7202], ["Ba", 0.8436, 0.1648, 0.0818], ["O", 0.441, 0.9948, 0.2376], ["N", 0.9581, 0.5743, 0.2612], ["O", 0.0323, 0.9393, 0.938], ["O", 0.1828, 0.313, 0.1963], ["O", 0.8368, 0.8312, 0.4632], ["O", 0.0139, 0.0637, 0.1886], ["O", 0.412, 0.8936, 0.0281], ["Ba", 0.2635, 0.4029, 0.3565], ["Ba", 0.6781, 0.224, 0.3457], ["Ba", 0.4431, 0.065, 0.4244], ["Ba", 0.7978, 0.3356, 0.8264], ["O", 0.1281, 0.1578, 0.6746], ["Ga", 0.3095, 0.6118, 0.2141], ["O", 0.824, 0.3392, 0.4079], ["Ba", 0.6997, 0.7254, 0.5901], ["O", 0.589, 0.0291, 0.836], ["Ba", 0.4533, 0.8951, 0.7867], ["Ba", 0.3942, 0.194, 0.9018], ["O", 0.1468, 0.9277, 0.6255], ["O", 0.9193, 0.4579, 0.6253], ["Ga", 0.2155, 0.9431, 0.4952], ["Ga", 0.054, 0.0514, 0.3199], ["O", 0.8709, 0.3461, 0.1356], ["O", 0.7401, 0.0133, 0.0054], ["Ba", 0.8135, 0.0164, 0.4272], ["Ba", 0.423, 0.2481, 0.1914], ["O", 0.632, 0.0755, 0.4755], ["O", 0.7644, 0.2629, 0.655], ["O", 0.3001, 0.0466, 0.5609], ["Ba", 0.189, 0.1904, 0.4769], ["O", 0.9592, 0.2407, 0.8835], ["O", 0.2953, 0.0268, 0.7915], ["O", 0.0728, 0.6759, 0.6279], ["Ba", 0.5421, 0.5414, 0.2848], ["Ba", 0.4883, 0.6137, 0.7658], ["Ba", 0.6791, 0.0962, 0.6663], ["O", 0.088, 0.7609, 0.1461], ["Ga", 0.634, 0.095, 0.9529], ["O", 0.4378, 0.3449, 0.0133], ["O", 0.3065, 0.0897, 0.0605], ["Ga", 0.2177, 0.0489, 0.679], ["Ba", 0.9549, 0.8411, 0.616], ["O", 0.5319, 0.096, 0.0573], ["Ba", 0.9488, 0.8926, 0.0978], ["O", 0.2249, 0.2739, 0.9224], ["Ba", 0.4518, 0.7152, 0.0387], ["O", 0.6591, 0.5871, 0.1329], ["O", 0.8345, 0.9797, 0.7036], ["O", 0.6836, 0.2268, 0.9429], ["O", 0.412, 0.7033, 0.2514], ["Ba", 0.7542, 0.8797, 0.8616], ["Ba", 0.7839, 0.4643, 0.2656], ["Ba", 0.9366, 0.2713, 0.5589], ["Ba", 0.9986, 0.3099, 0.2876], ["O", 0.0912, 0.5105, 0.9123], ["Ba", 0.805, 0.7189, 0.3115], ["Ga", 0.731, 0.6236, 0.8279], ["O", 0.9879, 0.1392, 0.4059], ["O", 0.3638, 0.4823, 0.22], ["Ga", 0.4197, 0.0141, 0.0993], ["Ba", 0.9821, 0.0672, 0.7993], ["O", 0.8086, 0.5353, 0.9105], ["Ba", 0.1364, 0.1784, 0.0666]]}, "structure_after_r2scan": {"lattice_angstrom": [[12.821, -0.576, -0.048], [-0.576, 13.07, -0.14], [-0.048, -0.14, 12.736]], "sites_fractional": [["N", 0.7404, 0.5568, 0.4312], ["Ba", 0.3043, 0.8701, 0.2688], ["Ba", 0.6162, 0.9143, 0.1725], ["O", 0.3228, 0.7529, 0.813], ["Ba", 0.7093, 0.3989, 0.5624], ["Ba", 0.9724, 0.4546, 0.0474], ["N", 0.6336, 0.6621, 0.9256], ["N", 0.5206, 0.7496, 0.6385], ["O", 0.3748, 0.2765, 0.4026], ["Ga", 0.0947, 0.6834, 0.2144], ["Ba", 0.9654, 0.573, 0.7675], ["O", 0.3334, 0.868, 0.4964], ["Ba", 0.5207, 0.8245, 0.4568], ["O", 0.2325, 0.6713, 0.2612], ["Ba", 0.2976, 0.4599, 0.0113], ["Ba", 0.9757, 0.5255, 0.4829], ["Ba", 0.237, 0.7291, 0.6219], ["O", 0.7546, 0.7814, 0.1164], ["Ba", 0.635, 0.3841, 0.0351], ["N", 0.2219, 0.0206, 0.3871], ["Ba", 0.1101, 0.3491, 0.7796], ["Ba", 0.1804, 0.9693, 0.0252], ["O", 0.5998, 0.3542, 0.2328], ["O", 0.7757, 0.029, 0.2273], ["O", 0.3404, 0.6653, 0.0512], ["Ga", 0.69, 0.6621, 0.0586], ["O", 0.0766, 0.3604, 0.4359], ["O", 0.8228, 0.6919, 0.7711], ["Ba", 0.185, 0.7029, 0.9486], ["O", 0.6572, 0.5244, 0.7228], ["Ba", 0.8243, 0.129, 0.0385], ["O", 0.4652, 0.0418, 0.2586], ["N", 0.9939, 0.585, 0.25], ["O", 0.9523, 0.9768, 0.979], ["O", 0.1332, 0.37, 0.1428], ["O", 0.8288, 0.828, 0.4544], ["O", 0.0686, 0.0667, 0.1962], ["O", 0.3737, 0.9227, 0.0776], ["Ba", 0.1855, 0.4704, 0.3011], ["Ba", 0.6628, 0.1869, 0.2803], ["Ba", 0.4402, 0.1038, 0.444], ["Ba", 0.8004, 0.32, 0.8114], ["O", 0.1173, 0.1668, 0.6722], ["Ga", 0.3613, 0.6453, 0.1926], ["O", 0.8102, 0.2822, 0.3933], ["Ba", 0.713, 0.6939, 0.5957], ["O", 0.5053, 0.0364, 0.8303], ["Ba", 0.4139, 0.9083, 0.7113], ["Ba", 0.385, 0.1967, 0.9005], ["O", 0.1509, 0.927, 0.6302], ["O", 0.91, 0.4232, 0.6447], ["Ga", 0.2383, 0.9648, 0.5172], ["Ga", 0.0982, 0.0485, 0.3331], ["O", 0.8509, 0.2994, 0.1324], ["O", 0.6532, 0.9554, 0.9832], ["Ba", 0.7998, 0.0091, 0.4315], ["Ba", 0.4003, 0.2963, 0.2055], ["O", 0.6057, 0.0069, 0.4926], ["O", 0.7612, 0.2167, 0.6447], ["O", 0.313, 0.0698, 0.611], ["Ba", 0.2086, 0.2322, 0.4925], ["O", 0.9703, 0.2552, 0.8914], ["O", 0.1969, 0.0387, 0.8412], ["O", 0.0548, 0.6662, 0.6088], ["Ba", 0.554, 0.5348, 0.3063], ["Ba", 0.4857, 0.6081, 0.7624], ["Ba", 0.6732, 0.0533, 0.6886], ["O", 0.1076, 0.8, 0.1367], ["Ga", 0.5935, 0.0711, 0.9411], ["O", 0.4506, 0.3556, 0.0053], ["O", 0.3075, 0.1319, 0.0858], ["Ga", 0.1981, 0.0603, 0.7015], ["Ba", 0.9557, 0.8406, 0.6094], ["O", 0.5368, 0.1233, 0.0636], ["Ba", 0.9281, 0.9082, 0.1546], ["O", 0.2315, 0.3016, 0.9021], ["Ba", 0.466, 0.7985, 0.9629], ["O", 0.6882, 0.5657, 0.1573], ["O", 0.8377, 0.9539, 0.7144], ["O", 0.6916, 0.1768, 0.9039], ["O", 0.4655, 0.7321, 0.2552], ["Ba", 0.7851, 0.8492, 0.8878], ["Ba", 0.7965, 0.4378, 0.2694], ["Ba", 0.9323, 0.2431, 0.5549], ["Ba", 0.9725, 0.2467, 0.2784], ["O", 0.1104, 0.5277, 0.9049], ["Ba", 0.8212, 0.6965, 0.3063], ["Ga", 0.7282, 0.5904, 0.8389], ["O", 0.998, 0.0988, 0.414], ["O", 0.3695, 0.506, 0.2149], ["Ga", 0.4177, 0.0558, 0.122], ["Ba", 0.9793, 0.0727, 0.807], ["O", 0.8116, 0.5034, 0.9096], ["Ba", 0.1207, 0.2131, 0.0379]]}, "run_times": ["r²SCAN and HSE06 on the channel's crystal in our DFT code (8 atoms): 8 s on 16 vCPUs (Intel Xeon).", "melt, quench and vibrations of the glass with PET-MAD, 6 runs (94 atoms): 1,491 to 1,587 s each on 4 vCPUs (AMD EPYC).", "r²SCAN relaxation of the glass in our DFT code, 6 runs (94 atoms): 520 to 1,796 s each on 16 vCPUs (Intel Xeon).", "levels of the glass in our DFT code, once with HSE06 and twice with dielectric-dependent PBE0, 6 runs (94 atoms): 467 to 1,024 s each on 16 vCPUs (Intel Xeon).", "melt and quench of the insulator on the channel with PET-MAD, 10 runs (272 atoms): 1,124 to 1,626 s each on 16 vCPUs (AMD EPYC).", "r²SCAN relaxation of the stack in our DFT code, 10 runs (368 atoms): 373 to 960 s each on 16 vCPUs (Intel Xeon)."]}